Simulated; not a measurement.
{"formula": "La2GeSi3", "space_group": "Imm2", "property": "relaxed structure and formation energy", "method": {"name": "r²SCAN", "program": "dft", "known_error": "On alloys and other crystals with few anions or none in our tests, it missed measured formation enthalpies by 0.05 eV per atom and volumes by 1.5% on average. Its competing phases and elements may have used any of our builds. Put on one zero, their energies agreed within 0.13 meV per atom in nine of ten, but about one magnetic run in fifty ended in another state."}, "notes": ["A learned potential took the relaxation's first steps, and DFT finished it. No distortion of lower symmetry was looked for, except any that an order of spins or orbitals brings, so the crystal may be unstable against one.", "The hull is built from a list of measured and predicted phases of these elements, in the same method. Most of those were relaxed by a learned potential and then loosely by DFT, which in a few left the potential's cell as it was.", "The states at the Fermi level are averaged over about 0.1 eV.", "A label such as La1 counts that element's sites, in the structure's order.", "The formation energy is relative to double hcp La, diamond Ge and diamond Si.", "Our list of phases has no other structure of this formula, so none was compared."], "values": {"formation_energy_eV_per_atom": -0.707, "energy_above_hull_meV_per_atom": 15, "cohesive_energy_eV_per_atom": 5.0, "band_gap_eV": 0.0, "states_at_fermi_level_per_eV_per_atom": 0.47, "unenhanced_sommerfeld_coefficient_mJ_per_K2_per_mol_of_atoms": 1.11, "density_g_per_cm3": 5.38, "volume_Å3_per_atom": 22.38, "magnetic_order": "none", "dimensions_of_bonding": 3, "is_polar": true, "nearest_neighbours_Å": {"Si–Si": 2.33, "Ge–Si": 2.4, "La–Si": 3.15}, "neighbours": {"La1": "8 Si (2 at 3.18, 2 at 3.19 and 4 at 3.34 Å) and 4 Ge at 3.33 Å", "La2": "10 Si (2 at 3.15 and 8 at 3.32 Å) and 2 Ge at 3.18 Å", "Ge": "3 Si (1 at 2.40 and 2 at 2.50 Å) and 6 La (2 at 3.18 and 4 at 3.33 Å)", "Si1": "1 Ge at 2.40 Å, 2 Si at 2.43 Å and 6 La (2 at 3.15 and 4 at 3.34 Å)", "Si2": "1 Si at 2.33 Å, 2 Ge at 2.50 Å and 6 La (2 at 3.19 and 4 at 3.32 Å)", "Si3": "3 Si (1 at 2.33 and 2 at 2.43 Å) and 6 La (2 at 3.18 and 4 at 3.32 Å)"}, "lowest_mixture_of_other_formulas": [{"formula": "LaSi2", "space_group": "I4_1/amd", "share_of_atoms": 0.7, "formation_energy_eV_per_atom": -0.705, "structure_is_from": "the Materials Project"}, {"formula": "La3Ge5", "space_group": "Fdd2", "share_of_atoms": 0.267, "formation_energy_eV_per_atom": -0.855, "structure_is_from": "the Materials Project"}, {"formula": "Si", "share_of_atoms": 0.033}], "energy_above_that_mixture_meV_per_atom": 15}, "structure": {"cell": {"a": 4.352, "b": 4.439, "c": 13.902}, "sites": [["La", "2a", 0, 0, 0], ["La", "2b", 0, 0.5, 0.2522], ["Ge", "2a", 0, 0, 0.5855], ["Si", "2a", 0, 0, 0.4129], ["Si", "2b", 0, 0.5, 0.668], ["Si", "2b", 0, 0.5, 0.8358]], "relaxed_in": "r²SCAN", "before_relaxation": {"source": "a calculated one from the Open Quantum Materials Database", "space_group": "Imm2", "cell": {"a": 4.306, "b": 4.38, "c": 14.166}, "sites": [["La", "2a", 0, 0, 0], ["La", "2b", 0, 0.5, 0.2532], ["Ge", "2a", 0, 0, 0.5855], ["Si", "2a", 0, 0, 0.4134], ["Si", "2b", 0, 0.5, 0.6696], ["Si", "2b", 0, 0.5, 0.8361]]}}, "notes_on_the_results": {"notes": ["The relaxed crystal is itself among the listed phases, one from OQMD.", "No lower state came from starting with parallel or opposed spins."]}, "run_times": {"relaxation_and_ground_state": ["The learned potential PET-MAD, first guess at the structure, which DFT may not use (6 atoms): 16 s on 4 vCPUs (Intel Xeon).", "r²SCAN single point, 10 runs: from 8 s (6 atoms, 240 k-points, light settings) to 21 s (12 atoms, 120 k-points, spin-polarised, light settings) on 4 vCPUs (AMD EPYC), summing to 2.2 min.", "r²SCAN single point, 3 runs (12 atoms, spin-polarised, light settings): from 10 s (120 k-points) to 14 s (128 k-points) on 16 vCPUs (AMD EPYC), summing to 35 s.", "r²SCAN relaxation (6 atoms, 288 k-points, 6 steps): 24 s on 4 vCPUs (AMD EPYC).", "r²SCAN relaxation (6 atoms, 720 k-points, 4 steps): 13 s on 16 vCPUs (AMD EPYC).", "r²SCAN single point with band energies (6 atoms, 336 k-points, bands at 296 k-points): 9 s on 16 vCPUs (AMD EPYC).", "Together these used 27 vCPU-minutes."]}}